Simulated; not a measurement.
{"formula": "Sn4Bi", "space_group": "P2_1/c", "property": "Mössbauer parameters", "of": {"nucleus": "119Sn"}, "method": {"name": "r²SCAN+rVV10", "program": "dft", "known_error": "In our tests its isomer shifts missed 27 measured ones by 0.12 mm/s on average, and its splittings were typically a quarter off, and too large for tin(II)."}, "notes": ["The parameters are for atoms at rest. Velocities are for the γ ray of 23.87 keV. The splitting has the sign of eQVzz, for the excited level's tabulated quadrupole moment Q of −132 mb (Stone, IAEA, INDC(NDS)-0833, 2021). A site's number counts its element's sites in the structure's order.", "The isomer shift is against CaSnO₃ or SnO₂, from the density at the nucleus by a straight line that is fitted to the measured shifts of 27 sites. How well it ranks similar crystals hasn't been tested.", "Spin–orbit coupling is left out, which can move the gradients at and beside Sn and Bi. In our tests it moved some heavy elements' by next to nothing, and Bi's in Bi₂Se₃ by over half.", "Where the asymmetry is near 1, the signs and Vzz's axis say little."], "values": {"sites": {"Sn1": {"isomer_shift_mm_per_s": 2.65, "quadrupole_splitting_mm_per_s": 0.53, "Vzz_1e21_V_per_m2": -5.82, "asymmetry": 0.81, "Vzz_axis": "towards a neighbouring Sn"}, "Sn2": {"isomer_shift_mm_per_s": 2.78, "quadrupole_splitting_mm_per_s": -0.49, "Vzz_1e21_V_per_m2": 5.77, "asymmetry": 0.45, "Vzz_axis": "at 83° to its shortest bond (to Sn)"}}, "mean_isomer_shift_mm_per_s": 2.71}, "structure": {"cell": {"a": 6.696, "b": 6.991, "c": 6.953, "beta": 118.34}, "sites": [["Sn", "4e", 0.2188, 0.0891, 0.682], ["Sn", "4e", 0.3832, 0.7049, 0.9352], ["Bi", "2a", 0, 0, 0]], "relaxed_in": "r²SCAN+rVV10", "starting_structure": "a calculated one from the Alexandria database"}, "ground_state": {"method": "r²SCAN+rVV10", "program": "dft", "energy_above_hull_meV_per_atom": 129, "magnetic_order": "none"}, "notes_on_the_results": {"notes": ["By Löwdin's projections, Sn1's valence shell holds 1.61 s and 2.41 p electrons, of which the p orbital along the axis of Vzz holds 0.84 electrons, and the two across it 0.78 each on average; Sn2's valence shell holds 1.64 s and 2.32 p electrons, of which the p orbital along the axis of Vzz holds 0.74 electrons, and the two across it 0.79 each on average. These counts move charge from anions to cations, so they compare only between sites with like neighbours, and to about 0.03 electron. In our tests an imbalance of under 0.2 electron followed the gradient poorly. In a few test crystals an s electron was worth about +3.6 mm/s of shift, and a p electron −0.4."]}, "run_times": {"this_property": ["r²SCAN+rVV10 single point with electric field gradients, 2 runs (10 atoms): 29 s (720 k-points) and 77 s (1,440 k-points) on 16 vCPUs (Intel Xeon).", "r²SCAN+rVV10 single point (10 atoms, 7×7×7 k-mesh): 20 s on 16 vCPUs (Intel Xeon).", "Together these used 34 vCPU-minutes."]}}